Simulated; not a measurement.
{"subject": "Diffusion of Zr along the Σ5 (210)[001] symmetric tilt boundary of Mo (bcc)", "series": ["Solutes and the host's own atoms diffusing along the Σ5 (210)[001] symmetric tilt boundary of Mo (bcc), in which the moving element changes", "Diffusion of Zr along grain boundaries of Mo (bcc), in which the boundary changes", "Diffusion of Zr along the Σ5 (210)[001] symmetric tilt boundary of metals, in which the host changes"], "method": "Plane-wave PAW r²SCAN, at a cutoff of 450 eV, with no spin–orbit coupling, zero-point energy, tunnelling or entropy. The periodic cell has 146 sites and one defect, 7.0 Å from its images. Its size is fixed, as are the atoms at its second boundary, 13.1 Å away. The perfect crystal's cell has 128 sites, and meshes that are about as dense. A learned potential proposed the defect's forms and the hops between them, some of several atoms at once, within about 4.5 Å of the boundary. An optimiser of ours then relaxed on r²SCAN's forces the forms that might be lowest, and the forms and saddles of the lowest routes, aiming at 0.03 eV/Å, on 4 k-points and with a Gaussian smearing of 0.25 eV. Those runs had no spin. It passed by those of the host's hops that the potential, corrected by the case's DFT results, put about 0.3 eV or more under their route's top. For some lesser hop it found only a path that stays under the route's top, and no saddle. Hops in which atoms pass from site to site in a ring round the cell were left out. Each relaxed hop was traced from end to end, in steps that move no atom by more than about 1 Å, so a short one may have no points but its ends and its top. No frequencies were calculated. Each energy is a single point on 24 k-points, with a search for lower electronic states, extrapolated from a smearing of 0.15 eV. There the program solves a few k-points and interpolates to the rest, and the search's trials take a coarser mesh. The other methods are such single points on r²SCAN's deciding structures, on 24 k-points, scaled to their own volume of Mo: PBEsol (300 eV, lengths × 0.9932) and RPBE (300 eV, lengths × 1.008). Lengths, charges and moments are r²SCAN's. A route is a chain of hops that carries Zr on without end, at least partly along the named direction, and its migration barrier is its highest point over that defect's lowest form. A guest and its vacancy or extra atom travel together, within about half the cell's width, so routes on which they part are left out. Each activation energy counts from the lowest state in its own cell, so where the boundary binds the mover it can have a higher one than the crystal and still carry more. An activation energy adds the cost of forming that defect from the lowest state of Zr in the same cell, with the host's atoms taken from or given to the perfect crystal.", "known_errors": "In random cases without a gap, a second search, twice as hard and on another potential, changed the easiest direction's value by 0.03 eV on average (2% of the mean value), and by over 0.1 eV in 4 of 32, and the other direction's by 0.02 eV on average (1% of the mean value), and by over 0.1 eV in 3 of 32. In tests, mostly of metals' grain boundaries, a new search in a cell of about twice the area changed the easiest direction's value by 0.15 eV on average (8% of the mean value), and by over 0.1 eV in 7 of 12, and the other direction's by 0.13 eV on average (6% of the mean value), and by over 0.1 eV in 3 of 11. One ordered boundary or interface at 0 K isn't a real one, which is more disordered and has many routes.", "lab_check": "This sort missed its lab check, of activation energies in metals. Differences between guests in one metal were off by 0.41 eV, or 148% of their measured size. Differences between metals' self-diffusion were off by 0.50 eV, or 54% of their measured size. Most guests' measurements are of the triple product, which includes segregation, and were compared with the route's top over the guest in the perfect crystal. The median of three of our higher-energy boundaries stood for a polycrystal. Each was taken in its easiest direction, though a real polycrystal needs the harder ones too.", "clean_boundary": {"method": "r²SCAN", "crystal": "bcc", "sigma": 5, "disorientation_deg": 36.87, "energy_J_m2": 2.16, "excess_volume_A": 0.24, "work_of_separation_J_m2": 4.6, "roomiest_hole_radius_A": 2.07, "roomiest_hole_radius_in_the_bulk_A": 1.76, "repeat_in_coincidence_cells": 4, "found_by": "A search of 8,089 trials on interatomic potentials, ranked by the learned PET-MAD, varied the grains' slide, the boundary's number of atoms and its repeat, at the crystal's composition. r²SCAN relaxed the lowest candidates, and this is the lowest of those that ended soundly, or the simplest that ties with it. Another form lies within 3% of its energy."}, "doubts": ["Some of these results are doubtful; see the notes after them."], "in_the_perfect_crystal": [{"defect": "Zr on a site", "searched": {"PET-MAD": {"starts": 5, "forms": 1}, "r²SCAN": {"forms": 1}}, "forms": [{"form": "A", "Zr": {"neighbours_A": {"Mo": [2.78, 2.78, 2.78, 2.78, 2.78, 2.78, 2.78, 2.78, 3.17, 3.17, 3.17, 3.17, 3.17, 3.17]}, "next_atom_beyond_those_A": 4.46, "Voronoi_volume_A3": 16.4, "from_the_nearest_Mo_site_A": 0.0, "Bader_charge_e": 1.2}, "over_the_lowest_form_eV": {"r²SCAN": 0.0}}], "lowest_form_over_the_lowest_state_of_Zr_here_eV": {"r²SCAN": 0.0, "PBEsol": 0.0, "RPBE": 0.0}}, {"defect": "Zr in place of Mo, with one Mo vacancy", "searched": {"PET-MAD": {"starts": 25, "forms": 6, "paths": 12}, "r²SCAN": {"forms": 2, "paths": 2}}, "forms": [{"form": "A", "Zr": {"neighbours_A": {"Mo": [2.75, 2.75, 2.75, 2.84, 2.84, 2.84, 2.96, 3.08, 3.08, 3.08, 3.26, 3.27, 3.27]}, "next_atom_beyond_those_A": 4.24, "Voronoi_volume_A3": 18.7, "from_the_nearest_Mo_site_A": 0.23, "Bader_charge_e": 1.25}, "emptiest_Mo_site_before_it_was_emptied": {"neighbours_A": {"Mo": [2.73, 2.73, 2.73, 2.73, 2.73, 2.73, 2.73, 2.73, 3.15, 3.15, 3.15, 3.15, 3.15, 3.15]}, "next_atom_beyond_those_A": 4.46, "Voronoi_volume_A3": 15.6}, "nearest_atom_to_that_site_now_A": 2.5, "Zr_to_that_A": 2.5, "over_the_lowest_form_eV": {"r²SCAN": 0.0}}, {"form": "B", "Zr": {"neighbours_A": {"Mo": [2.78, 2.78, 2.78, 2.78, 2.78, 2.78, 2.79, 2.79, 3.16, 3.16, 3.16, 3.16, 3.18, 3.18]}, "next_atom_beyond_those_A": 4.45, "Voronoi_volume_A3": 16.4, "from_the_nearest_Mo_site_A": 0.02, "Bader_charge_e": 1.2}, "emptiest_Mo_site_before_it_was_emptied": {"neighbours_A": {"Mo": [2.73, 2.73, 2.73, 2.73, 2.73, 2.73, 2.73, 2.73, 3.15, 3.15, 3.15, 3.15, 3.15, 3.15]}, "next_atom_beyond_those_A": 4.46, "Voronoi_volume_A3": 15.6}, "nearest_atom_to_that_site_now_A": 2.68, "Zr_to_that_A": 4.44, "over_the_lowest_form_eV": {"r²SCAN": 0.21}}], "lowest_form_over_the_lowest_state_of_Zr_here_eV": {"r²SCAN": 2.87, "PBEsol": 2.82, "RPBE": 2.59}, "main_hops": [{"hop": 1, "between_forms": ["A", "A"], "atoms_that_move_A": [["Zr", 2.28]], "Zr_at_the_top": {"neighbours_A": {"Mo": [2.74, 2.74, 2.74, 2.74, 2.74, 2.74]}, "next_atom_beyond_those_A": 3.4, "Voronoi_volume_A3": 20.4, "Bader_charge_e": 1.22}, "top_over_its_two_ends_eV": {"r²SCAN": [0.74, 0.74]}, "top_over_the_lowest_form_eV": {"r²SCAN": 0.74}}, {"hop": 2, "between_forms": ["A", "B"], "atoms_that_move_A": [["Mo", 2.65]], "Mo_at_the_top": {"neighbours_A": {"Mo": [2.64, 2.67, 2.67, 2.72, 2.72, 2.75, 3.17, 3.17], "Zr": [3.13]}, "next_atom_beyond_those_A": 3.62, "Voronoi_volume_A3": 19.3, "Bader_charge_e": 0.05}, "top_over_its_two_ends_eV": {"r²SCAN": [1.47, 1.26]}, "top_over_the_lowest_form_eV": {"r²SCAN": 1.47}}], "lowest_route_in_any_direction": {"hops_in_a_repeat": 7, "repeat_A": 2.74, "highest_hop": 2, "migration_barrier_eV": {"r²SCAN": 1.47, "PBEsol": 1.35, "RPBE": 1.3}}}, {"defect": "Zr as an interstitial, or on a site beside an interstitial Mo atom", "not_calculated": "The learned potential put this defect's forms, and any routes that it found, over 1 eV above another's."}], "at_the_boundary": [{"defect": "Zr on a site", "searched": {"PET-MAD": {"starts": 43, "forms": 27}, "r²SCAN": {"forms": 4}}, "forms": [{"form": "A", "Zr": {"height_A": 1.32, "neighbours_A": {"Mo": [2.77, 2.8, 2.8, 2.85, 2.86, 3.01, 3.03, 3.21, 3.21, 3.23, 3.24, 3.26, 3.36, 3.41]}, "next_atom_beyond_those_A": 3.51, "Voronoi_volume_A3": 18.8, "from_the_nearest_Mo_site_A": 0.22, "Bader_charge_e": 1.32}, "over_the_lowest_form_eV": {"r²SCAN": 0.0}}, {"form": "B", "Zr": {"height_A": 1.28, "neighbours_A": {"Mo": [2.8, 2.83, 2.84, 2.87, 2.94, 2.98, 3.06, 3.14, 3.21, 3.23, 3.24, 3.27, 3.31, 3.38, 3.4]}, "next_atom_beyond_those_A": 4.17, "Voronoi_volume_A3": 19.0, "from_the_nearest_Mo_site_A": 0.16, "Bader_charge_e": 1.32}, "over_the_lowest_form_eV": {"r²SCAN": 0.02}}], "lowest_form_over_the_lowest_state_of_Zr_here_eV": {"r²SCAN": 0.0, "PBEsol": 0.0, "RPBE": 0.0}}, {"defect": "Zr in place of Mo, with one Mo vacancy", "searched": {"PET-MAD": {"starts": 329, "forms": 330, "paths": 363}, "r²SCAN": {"forms": 32, "paths": 12, "further_tops_looked_at": 3}}, "forms": [{"form": "A", "Zr": {"height_A": 1.12, "neighbours_A": {"Mo": [2.83, 2.88, 2.88, 2.89, 3.1, 3.11, 3.12, 3.14, 3.14, 3.19, 3.2, 3.21, 3.29, 3.48, 3.5]}, "next_atom_beyond_those_A": 3.74, "Voronoi_volume_A3": 19.6, "from_the_nearest_Mo_site_A": 0.45, "Bader_charge_e": 1.36}, "emptiest_Mo_site_before_it_was_emptied": {"height_A": 0.29, "neighbours_A": {"Mo": [2.51, 2.57, 2.59, 2.64, 2.72, 2.76, 2.78, 2.94, 3.03]}, "next_atom_beyond_those_A": 3.26, "Voronoi_volume_A3": 15.8}, "nearest_atom_to_that_site_now_A": 1.79, "Zr_to_that_A": 2.38, "host_atoms_well_off_their_sites": 1, "over_the_lowest_form_eV": {"r²SCAN": 0.0}}, {"form": "B", "Zr": {"height_A": 0.03, "neighbours_A": {"Mo": [2.59, 2.78, 2.81, 2.91, 2.94, 2.99, 3.08, 3.15, 3.24, 3.33]}, "next_atom_beyond_those_A": 3.37, "Voronoi_volume_A3": 19.8, "from_the_nearest_Mo_site_A": 0.6, "Bader_charge_e": 1.22}, "emptiest_Mo_site_before_it_was_emptied": {"height_A": 0.29, "neighbours_A": {"Mo": [2.51, 2.57, 2.59, 2.64, 2.72, 2.76, 2.78, 2.94, 3.03]}, "next_atom_beyond_those_A": 3.26, "Voronoi_volume_A3": 15.8}, "nearest_atom_to_that_site_now_A": 1.55, "Zr_to_that_A": 1.93, "host_atoms_well_off_their_sites": 1, "over_the_lowest_form_eV": {"r²SCAN": 0.42}}, {"form": "C", "Zr": {"height_A": 0.83, "neighbours_A": {"Mo": [2.6, 2.62, 2.75, 2.76, 2.95, 2.95, 2.98, 3.07, 3.12, 3.23, 3.23, 3.24, 3.38]}, "next_atom_beyond_those_A": 3.87, "Voronoi_volume_A3": 17.9, "from_the_nearest_Mo_site_A": 0.37, "Bader_charge_e": 1.13}, "emptiest_Mo_site_before_it_was_emptied": {"height_A": 0.0, "neighbours_A": {"Mo": [2.51, 2.51, 2.59, 2.59, 2.83, 2.83, 2.86, 2.86]}, "next_atom_beyond_those_A": 3.3, "Voronoi_volume_A3": 16.4}, "nearest_atom_to_that_site_now_A": 1.39, "Zr_to_that_A": 2.47, "host_atoms_well_off_their_sites": 2, "over_the_lowest_form_eV": {"r²SCAN": 1.37}}], "main_hops": [{"hop": 1, "between_forms": ["B", "C"], "atoms_that_move_A": [["Mo", 3.48], ["Zr", 2.25], ["Mo", 1.71], ["Mo", 1.55], ["Mo", 1.29]], "Zr_at_the_top": {"height_A": 0.19, "neighbours_A": {"Mo": [2.63, 2.67, 2.7, 2.76, 2.82, 2.87, 2.9, 2.96, 3.29, 3.36, 3.39]}, "next_atom_beyond_those_A": 3.9, "Voronoi_volume_A3": 18.4, "Bader_charge_e": 1.06}, "top_over_its_two_ends_eV": {"r²SCAN": [2.54, 1.59]}, "top_over_the_lowest_form_eV": {"r²SCAN": 2.96}}], "lowest_route_along_[001]": {"hops_in_a_repeat": 49, "repeat_A": {"[001]": 12.6, "[1-20]": 0.0}, "highest_hop": 1, "migration_barrier_eV": {"r²SCAN": 2.96, "PBEsol": 3.03, "RPBE": 2.87}}, "lowest_route_along_[1-20]": {"hops_in_a_repeat": 25, "repeat_A": {"[001]": 0.0, "[1-20]": 7.04}, "highest_hop": 1, "migration_barrier_eV": {"r²SCAN": 2.96, "PBEsol": 3.03, "RPBE": 2.87}}}, {"defect": "Zr as an interstitial, or on a site beside an interstitial Mo atom", "searched": {"PET-MAD": {"starts": 344, "forms": 184, "paths": 2533}, "r²SCAN": {"forms": 42, "paths": 13, "further_tops_looked_at": 42}}, "forms": [{"form": "A", "Zr": {"height_A": 1.31, "neighbours_A": {"Mo": [2.71, 2.81, 2.86, 2.86, 2.91, 2.99, 3.11, 3.2, 3.29, 3.32, 3.34, 3.35, 3.35, 3.36, 3.37, 3.44]}, "next_atom_beyond_those_A": 4.24, "Voronoi_volume_A3": 19.1, "from_the_nearest_Mo_site_A": 0.18, "Bader_charge_e": 1.33}, "Mo_atom_farthest_off_a_site": {"height_A": 0.13, "neighbours_A": {"Mo": [2.3, 2.4, 2.54, 2.62, 2.76, 2.77]}, "next_atom_beyond_those_A": 3.01, "Voronoi_volume_A3": 15.6, "from_the_nearest_Mo_site_A": 1.69}, "Zr_to_that_A": 3.29, "host_atoms_well_off_their_sites": 1, "over_the_lowest_form_eV": {"r²SCAN": 0.0}}, {"form": "B", "Zr": {"height_A": 1.29, "neighbours_A": {"Mo": [2.8, 2.82, 2.85, 2.93, 3.01, 3.02, 3.1, 3.17, 3.18, 3.19, 3.34, 3.36, 3.37, 3.38, 3.38, 3.42]}, "next_atom_beyond_those_A": 4.3, "Voronoi_volume_A3": 19.4, "from_the_nearest_Mo_site_A": 0.15, "Bader_charge_e": 1.34}, "Mo_atom_farthest_off_a_site": {"height_A": 0.07, "neighbours_A": {"Mo": [2.31, 2.36, 2.58, 2.59, 2.76, 2.83, 2.91]}, "next_atom_beyond_those_A": 2.98, "Voronoi_volume_A3": 15.1, "from_the_nearest_Mo_site_A": 1.64}, "Zr_to_that_A": 3.01, "host_atoms_well_off_their_sites": 1, "over_the_lowest_form_eV": {"r²SCAN": 0.04}}, {"form": "C", "Zr": {"height_A": 1.3, "neighbours_A": {"Mo": [2.73, 2.82, 2.86, 2.87, 2.91, 3.0, 3.11, 3.18, 3.21, 3.31, 3.31, 3.32, 3.37, 3.39, 3.45, 3.57]}, "next_atom_beyond_those_A": 4.26, "Voronoi_volume_A3": 19.2, "from_the_nearest_Mo_site_A": 0.23, "Bader_charge_e": 1.33}, "Mo_atom_farthest_off_a_site": {"height_A": 0.11, "neighbours_A": {"Mo": [2.3, 2.44, 2.51, 2.61, 2.77, 2.78]}, "next_atom_beyond_those_A": 3.02, "Voronoi_volume_A3": 15.7, "from_the_nearest_Mo_site_A": 1.62}, "Zr_to_that_A": 3.57, "host_atoms_well_off_their_sites": 1, "over_the_lowest_form_eV": {"r²SCAN": 0.06}}, {"form": "D", "Zr": {"height_A": 1.02, "neighbours_A": {"Mo": [2.69, 2.74, 2.77, 2.79, 2.8, 2.8, 2.86, 2.89, 2.98, 3.08, 3.14, 3.23, 3.38, 3.48]}, "next_atom_beyond_those_A": 4.3, "Voronoi_volume_A3": 16.8, "from_the_nearest_Mo_site_A": 0.29, "Bader_charge_e": 1.14}, "Mo_atom_farthest_off_a_site": {"height_A": 0.12, "neighbours_A": {"Mo": [2.29, 2.42, 2.52, 2.62, 2.84, 2.84]}, "next_atom_beyond_those_A": 2.98, "Voronoi_volume_A3": 15.9, "from_the_nearest_Mo_site_A": 1.59}, "Zr_to_that_A": 2.98, "host_atoms_well_off_their_sites": 2, "over_the_lowest_form_eV": {"r²SCAN": 1.42}}, {"form": "E", "Zr": {"height_A": 0.0, "neighbours_A": {"Mo": [2.31, 2.58, 2.59, 2.66, 2.87, 2.9]}, "next_atom_beyond_those_A": 3.09, "Voronoi_volume_A3": 16.6, "from_the_nearest_Mo_site_A": 1.57, "Bader_charge_e": 0.9}, "over_the_lowest_form_eV": {"r²SCAN": 1.48}}, {"form": "F", "Zr": {"height_A": 0.04, "neighbours_A": {"Mo": [2.31, 2.59, 2.63, 2.65, 2.87, 2.93, 3.04]}, "next_atom_beyond_those_A": 3.13, "Voronoi_volume_A3": 16.7, "from_the_nearest_Mo_site_A": 1.48, "Bader_charge_e": 0.93}, "host_atoms_well_off_their_sites": 2, "over_the_lowest_form_eV": {"r²SCAN": 1.54}}, {"form": "G", "Zr": {"height_A": 0.14, "neighbours_A": {"Mo": [2.26, 2.65, 2.67, 2.7, 2.71]}, "next_atom_beyond_those_A": 3.03, "Voronoi_volume_A3": 16.8, "from_the_nearest_Mo_site_A": 1.43, "Bader_charge_e": 0.87}, "host_atoms_well_off_their_sites": 2, "over_the_lowest_form_eV": {"r²SCAN": 1.6}}], "main_hops": [{"hop": 1, "between_forms": ["one that isn't listed", "E"], "atoms_that_move_A": [["Zr", 1.65], ["Mo", 0.82]], "Zr_at_the_top": {"height_A": 0.08, "neighbours_A": {"Mo": [2.36, 2.42, 2.62, 2.88, 2.93, 2.94, 2.97]}, "next_atom_beyond_those_A": 3.02, "Voronoi_volume_A3": 16.7, "Bader_charge_e": 0.87}, "top_over_the_lowest_form_eV": {"r²SCAN": 1.97}}, {"hop": 2, "between_forms": ["one that isn't listed", "one that isn't listed"], "atoms_that_move_A": [["Zr", 1.66]], "Zr_at_the_top": {"height_A": 0.0, "neighbours_A": {"Mo": [2.39, 2.39, 2.71, 2.71, 2.86, 2.86, 2.91, 2.92, 3.04, 3.05]}, "next_atom_beyond_those_A": 3.63, "Voronoi_volume_A3": 16.0, "Bader_charge_e": 0.83}, "top_over_the_lowest_form_eV": {"r²SCAN": 1.98}}, {"hop": 3, "between_forms": ["one that isn't listed", "one that isn't listed"], "atoms_that_move_A": [["Zr", 1.52]], "Zr_at_the_top": {"height_A": 0.08, "neighbours_A": {"Mo": [2.36, 2.42, 2.61]}, "next_atom_beyond_those_A": 2.88, "Voronoi_volume_A3": 16.8, "Bader_charge_e": 0.88}, "top_over_the_lowest_form_eV": {"r²SCAN": 1.98}}, {"hop": 4, "between_forms": ["F", "G"], "atoms_that_move_A": [["Zr", 1.52]], "Zr_at_the_top": {"height_A": 0.08, "neighbours_A": {"Mo": [2.36, 2.41, 2.61]}, "next_atom_beyond_those_A": 2.88, "Voronoi_volume_A3": 16.7, "Bader_charge_e": 0.87}, "top_over_its_two_ends_eV": {"r²SCAN": [0.45, 0.39]}, "top_over_the_lowest_form_eV": {"r²SCAN": 1.99}}, {"hop": 5, "between_forms": ["one that isn't listed", "one that isn't listed"], "atoms_that_move_A": [["Mo", 1.93], ["Zr", 1.78], ["Mo", 1.34], ["Mo", 0.8]], "Zr_at_the_top": {"height_A": 1.0, "neighbours_A": {"Mo": [2.56, 2.59, 2.59, 2.7, 2.7, 2.87, 2.89, 2.97, 3.08, 3.13]}, "next_atom_beyond_those_A": 3.35, "Voronoi_volume_A3": 16.4, "Bader_charge_e": 0.98}, "top_over_the_lowest_form_eV": {"r²SCAN": 2.89}}, {"hop": 6, "between_forms": ["D", "E"], "atoms_that_move_A": [["Zr", 2.96], ["Mo", 2.63], ["Mo", 1.68]], "Zr_at_the_top": {"height_A": 0.71, "neighbours_A": {"Mo": [2.49, 2.54, 2.58, 2.75, 2.83, 2.96, 3.02, 3.06]}, "next_atom_beyond_those_A": 3.15, "Voronoi_volume_A3": 17.2, "Bader_charge_e": 1.0}, "top_over_its_two_ends_eV": {"r²SCAN": [1.48, 1.42]}, "top_over_the_lowest_form_eV": {"r²SCAN": 2.89}}], "lowest_route_along_[001]": {"hops_in_a_repeat": 11, "repeat_A": {"[001]": 12.6, "[1-20]": 0.0}, "highest_hop": 4, "migration_barrier_eV": {"r²SCAN": 1.99, "PBEsol": 1.95, "RPBE": 1.92}}, "lowest_route_along_[1-20]": {"hops_in_a_repeat": 10, "repeat_A": {"[001]": 0.0, "[1-20]": 7.04}, "highest_hop": 6, "migration_barrier_eV": {"r²SCAN": 2.89, "PBEsol": 2.79, "RPBE": 2.74}}}], "result": {"in the perfect crystal": {"carried_in_r²SCAN_by": "Zr in place of Mo, with one Mo vacancy", "activation_energy_eV": {"r²SCAN": 4.34, "PBEsol": 4.17, "RPBE": 3.89}}, "along [001]": {"carried_in_r²SCAN_by": "Zr in place of Mo, with one Mo vacancy", "activation_energy_eV": {"r²SCAN": 3.3, "PBEsol": 3.32, "RPBE": 3.08}}, "along [1-20]": {"carried_in_r²SCAN_by": "Zr in place of Mo, with one Mo vacancy", "activation_energy_eV": {"r²SCAN": 3.3, "PBEsol": 3.32, "RPBE": 3.08}}, "segregation_energy_eV_negative_if_bound": {"r²SCAN": -0.73, "PBEsol": -0.66, "RPBE": -0.65}, "easiest_top_over_the_lowest_state_in_the_perfect_crystal_eV": {"r²SCAN": 2.57, "PBEsol": 2.66, "RPBE": 2.43}, "easiest_direction_less_the_perfect_crystal_eV": {"r²SCAN": -1.04, "PBEsol": -0.85, "RPBE": -0.81}, "agreement": "The methods agree on the sign. In r²SCAN, PBEsol and RPBE the activation energy is lower along the boundary. They span 0.23 eV, or 22% of the largest.", "with_the_segregation_energy_counted": {"about": "That difference plus the segregation energy is the change in the activation energy of the flux of Zr, while it's dilute and in equilibrium with the perfect crystal. A strongly bound one soon fills its sites, and then gains less.", "easiest_direction_less_the_perfect_crystal_eV": {"r²SCAN": -1.77, "PBEsol": -1.51, "RPBE": -1.46}, "agreement": "The methods agree on the sign. In r²SCAN, PBEsol and RPBE that flux has a lower activation energy along the boundary. They span 0.31 eV, or 18% of the largest."}, "log10_rates": {"about": "The common logarithm of (kT/h) exp(−E/kT), per second, with that activation energy as E. The prefactor is assumed, and entropies and correlation are left out, so it may be off by a few powers of ten.", "at_100_C": {"easiest direction": {"r²SCAN": -31.7, "PBEsol": -31.9, "RPBE": -28.7, "spread": 3.2}, "perfect crystal": {"r²SCAN": -45.7, "PBEsol": -43.4, "RPBE": -39.6, "spread": 6.1}}, "at_400_C": {"easiest direction": {"r²SCAN": -11.6, "PBEsol": -11.7, "RPBE": -9.9, "spread": 1.8}, "perfect crystal": {"r²SCAN": -19.3, "PBEsol": -18.1, "RPBE": -16.0, "spread": 3.3}}}}, "structures": {"of": "Zr in place of Mo, with one Mo vacancy, at the boundary, relaxed in r²SCAN", "cell_A": [[12.6031, 0.0, 0.0], [0.0, 7.0453, 0.0], [0.0, 0.0, 26.1918]], "boundary_at_z_A": 13.1, "symbols": "Mo Mo Mo Mo Mo Mo Mo Mo Mo Mo Mo Mo Mo Mo Mo Mo Mo Mo Mo Mo Mo Mo Mo Mo Mo Mo Mo Mo Mo Mo Mo Mo Mo Mo Mo Mo Mo Mo Mo Mo Mo Mo Mo Mo Mo Mo Mo Mo Mo Mo Mo Mo Mo Mo Mo Mo Mo Mo Mo Mo Mo Mo Mo Mo Mo Mo Mo Mo Mo Mo Mo Mo Mo Mo Mo Mo Mo Mo Mo Mo Mo Mo Mo Mo Mo Mo Mo Mo Mo Mo Mo Mo Mo Mo Mo Mo Mo Mo Mo Mo Mo Mo Mo Mo Mo Mo Mo Mo Mo Mo Mo Mo Mo Mo Mo Mo Mo Mo Mo Mo Mo Mo Mo Mo Mo Mo Mo Mo Mo Mo Mo Mo Mo Mo Mo Mo Mo Mo Mo Mo Mo Mo Mo Mo Zr", "lowest_form_A": [[9.45, 1.68, 0.0], [4.4, 1.76, 0.13], [6.96, 1.77, 0.29], [11.81, 4.15, 1.01], [2.4, 4.18, 1.03], [8.64, 4.18, 1.04], [5.54, 4.22, 1.05], [0.78, 6.44, 1.41], [10.29, 6.4, 1.43], [3.93, 6.38, 1.48], [7.13, 6.35, 1.51], [11.78, 6.35, 24.68], [2.38, 6.38, 24.72], [8.61, 6.4, 24.76], [5.52, 6.44, 24.79], [0.76, 4.22, 25.15], [10.26, 4.18, 25.15], [3.9, 4.18, 25.16], [7.09, 4.15, 25.18], [11.94, 1.77, 25.9], [1.9, 1.76, 26.06], [11.83, 1.4, 2.29], [2.43, 1.38, 2.38], [8.67, 1.37, 2.46], [5.54, 1.36, 2.49], [0.82, 3.5, 3.04], [10.25, 3.5, 3.05], [3.98, 3.5, 3.07], [7.1, 3.5, 3.09], [11.85, 5.63, 3.68], [2.39, 5.62, 3.72], [8.7, 5.62, 3.74], [5.54, 5.62, 3.76], [0.82, 0.64, 4.42], [10.28, 0.64, 4.44], [3.96, 0.65, 4.46], [7.12, 0.64, 4.47], [11.85, 2.77, 5.14], [2.39, 2.77, 5.16], [8.7, 2.78, 5.18], [5.55, 2.78, 5.2], [0.82, 4.87, 5.85], [10.28, 4.87, 5.85], [3.97, 4.88, 5.87], [7.13, 4.88, 5.88], [11.86, 6.97, 6.55], [2.39, -0.08, 6.57], [8.71, 6.97, 6.59], [5.55, -0.07, 6.6], [0.82, 2.02, 7.26], [10.29, 2.02, 7.28], [3.97, 2.03, 7.29], [7.13, 2.03, 7.28], [11.86, 4.12, 7.94], [2.4, 4.13, 7.96], [8.72, 4.13, 7.98], [5.56, 4.14, 7.99], [0.84, 6.25, 8.72], [10.29, 6.26, 8.69], [3.99, 6.26, 8.71], [7.14, 6.27, 8.72], [11.84, 1.28, 9.4], [2.42, 1.28, 9.41], [8.7, 1.28, 9.44], [5.57, 1.29, 9.44], [0.83, 3.37, 10.04], [10.29, 3.41, 10.03], [3.99, 3.42, 10.04], [7.14, 3.42, 10.04], [11.84, 5.49, 10.73], [2.5, 5.51, 10.77], [8.77, 5.56, 10.81], [5.64, 5.57, 10.82], [10.22, 0.58, 11.7], [3.98, 0.57, 11.7], [7.1, 0.58, 11.75], [11.81, 2.86, 12.08], [2.38, 2.87, 12.08], [8.67, 2.84, 12.07], [5.53, 2.85, 12.07], [11.52, 5.24, 13.23], [2.41, 5.22, 13.29], [8.44, 5.3, 13.27], [5.4, 5.3, 13.3], [0.74, 2.97, 14.09], [10.17, 2.94, 14.11], [3.91, 2.92, 14.12], [7.04, 2.92, 14.11], [11.74, 0.81, 14.62], [2.37, 0.8, 14.64], [8.62, 0.76, 14.57], [5.5, 0.76, 14.58], [0.71, 5.8, 15.3], [10.16, 5.76, 15.39], [3.88, 5.75, 15.44], [7.02, 5.74, 15.44], [11.76, 3.65, 16.11], [2.31, 3.64, 16.13], [8.61, 3.62, 16.14], [5.46, 3.61, 16.14], [0.74, 1.5, 16.77], [10.2, 1.48, 16.78], [3.89, 1.48, 16.8], [7.04, 1.47, 16.8], [11.78, 6.44, 17.48], [2.32, 6.43, 17.49], [8.62, 6.43, 17.5], [5.47, 6.42, 17.51], [0.74, 4.32, 18.19], [10.19, 4.31, 18.21], [3.9, 4.3, 18.23], [7.04, 4.3, 18.24], [11.77, 2.19, 18.9], [2.32, 2.19, 18.91], [8.62, 2.18, 18.92], [5.47, 2.18, 18.93], [0.75, 0.07, 19.6], [10.19, 7.11, 19.61], [3.9, 0.07, 19.63], [7.05, 7.11, 19.65], [11.78, 5.0, 20.32], [2.33, 5.0, 20.33], [8.62, 5.0, 20.34], [5.48, 5.0, 20.36], [0.75, 2.9, 20.98], [10.2, 2.89, 21.0], [3.91, 2.89, 21.03], [7.05, 2.88, 21.05], [11.78, 0.74, 21.72], [2.34, 0.74, 21.74], [8.62, 0.74, 21.76], [5.49, 0.74, 21.77], [0.76, 5.7, 22.44], [10.21, 5.7, 22.46], [3.91, 5.7, 22.48], [7.06, 5.7, 22.51], [11.8, 3.56, 23.09], [2.32, 3.57, 23.11], [8.65, 3.56, 23.13], [5.48, 3.56, 23.15], [0.76, 1.42, 23.7], [10.23, 1.42, 23.73], [3.86, 1.43, 23.81], [7.07, 1.44, 23.9], [0.79, 7.51, 11.97]], "top_of_the_easiest_route_A": [[9.45, 1.68, 0.0], [4.4, 1.76, 0.13], [6.96, 1.77, 0.29], [11.81, 4.15, 1.01], [2.4, 4.18, 1.03], [8.64, 4.18, 1.04], [5.54, 4.22, 1.05], [0.78, 6.44, 1.41], [10.29, 6.4, 1.43], [3.93, 6.38, 1.48], [7.13, 6.35, 1.51], [11.78, 6.35, 24.68], [2.38, 6.38, 24.72], [8.61, 6.4, 24.76], [5.52, 6.44, 24.79], [0.76, 4.22, 25.15], [10.26, 4.18, 25.15], [3.9, 4.18, 25.16], [7.09, 4.15, 25.18], [11.94, 1.77, 25.9], [1.9, 1.76, 26.06], [11.82, 1.42, 2.28], [2.42, 1.41, 2.37], [8.66, 1.4, 2.45], [5.53, 1.39, 2.48], [0.81, 3.54, 3.04], [10.24, 3.53, 3.05], [3.97, 3.54, 3.07], [7.09, 3.53, 3.09], [11.83, 5.67, 3.67], [2.37, 5.67, 3.71], [8.68, 5.66, 3.72], [5.52, 5.66, 3.74], [0.8, 0.7, 4.42], [10.26, 0.7, 4.43], [3.94, 0.7, 4.45], [7.1, 0.7, 4.46], [11.82, 2.84, 5.12], [2.37, 2.84, 5.15], [8.67, 2.84, 5.16], [5.52, 2.85, 5.19], [0.79, 4.94, 5.83], [10.25, 4.94, 5.83], [3.94, 4.95, 5.85], [7.09, 4.95, 5.86], [11.83, 7.05, 6.53], [2.36, 0.0, 6.55], [8.68, 7.06, 6.55], [5.51, 0.01, 6.57], [0.79, 2.12, 7.27], [10.25, 2.12, 7.26], [3.93, 2.12, 7.29], [7.09, 2.12, 7.28], [11.82, 4.22, 7.94], [2.36, 4.21, 7.95], [8.67, 4.22, 7.93], [5.5, 4.22, 7.97], [0.79, 6.35, 8.66], [10.25, 6.36, 8.65], [3.92, 6.36, 8.68], [7.08, 6.37, 8.66], [11.82, 1.4, 9.39], [2.35, 1.41, 9.38], [8.66, 1.41, 9.38], [5.49, 1.42, 9.43], [0.8, 3.51, 10.09], [10.22, 3.54, 10.03], [3.93, 3.51, 10.13], [7.07, 3.54, 10.07], [11.78, 5.65, 10.73], [2.37, 5.64, 10.66], [8.65, 5.68, 10.63], [5.52, 5.66, 10.7], [0.78, 0.62, 11.63], [10.26, 0.68, 11.62], [3.89, 0.62, 11.66], [7.04, 0.73, 11.64], [11.78, 2.89, 12.07], [2.36, 2.58, 12.16], [8.65, 2.85, 12.06], [-0.41, 5.3, 13.28], [9.79, 5.3, 12.96], [5.49, 2.88, 12.18], [7.29, 5.29, 12.87], [0.77, 2.77, 14.15], [10.27, 2.86, 14.14], [4.9, 5.44, 13.22], [7.11, 2.9, 14.13], [11.81, 0.67, 14.58], [2.6, 0.7, 14.56], [8.64, 0.61, 14.54], [5.55, 0.7, 14.41], [0.82, 5.66, 15.57], [10.28, 5.64, 15.49], [3.94, 5.64, 15.59], [7.05, 5.64, 15.43], [11.84, 3.52, 16.16], [2.39, 3.48, 16.11], [8.67, 3.53, 16.14], [5.47, 3.5, 16.08], [0.8, 1.39, 16.82], [10.24, 1.39, 16.8], [3.96, 1.41, 16.76], [7.1, 1.4, 16.79], [11.82, 6.35, 17.52], [2.37, 6.35, 17.55], [8.66, 6.35, 17.52], [5.53, 6.36, 17.53], [0.81, 4.2, 18.24], [10.24, 4.21, 18.24], [3.95, 4.19, 18.25], [7.08, 4.22, 18.22], [11.81, 2.1, 18.92], [2.37, 2.11, 18.93], [8.65, 2.11, 18.92], [5.52, 2.11, 18.92], [0.79, -0.01, 19.64], [10.22, 7.05, 19.63], [3.95, 0.01, 19.64], [7.09, 7.04, 19.65], [11.81, 4.94, 20.33], [2.37, 4.94, 20.35], [8.65, 4.94, 20.35], [5.52, 4.93, 20.35], [0.78, 2.84, 21.01], [10.22, 2.83, 21.02], [3.94, 2.83, 21.05], [7.08, 2.84, 21.05], [11.8, 0.69, 21.73], [2.37, 0.69, 21.75], [8.64, 0.7, 21.75], [5.51, 0.7, 21.77], [0.78, 5.65, 22.46], [10.22, 5.66, 22.46], [3.94, 5.66, 22.49], [7.08, 5.67, 22.51], [11.82, 3.53, 23.11], [2.34, 3.53, 23.12], [8.67, 3.53, 23.14], [5.5, 3.53, 23.15], [0.77, 1.39, 23.71], [10.24, 1.39, 23.74], [3.88, 1.4, 23.82], [7.09, 1.42, 23.91], [2.29, 5.16, 13.29]]}, "notes_on_the_results": {"doubts": ["For Zr in place of Mo, with one Mo vacancy, at the boundary: its highest hop along [001] moves 5 atoms at once, by 10.3 Å in all, in a cell only 7.0 Å wide, so its barrier may depend on that width.", "For Zr in place of Mo, with one Mo vacancy, at the boundary: its highest hop along [1-20] moves 5 atoms at once, by 10.3 Å in all, in a cell only 7.0 Å wide, so its barrier may depend on that width.", "For Zr as an interstitial, or on a site beside an interstitial Mo atom, at the boundary: in this narrow cell it can travel through its periodic image, by a closed row of displaced atoms or by leaving a part of itself behind, which is no lone defect's route. Such forms, and the hops whose proposed paths do so, were set aside. ", "For Zr as an interstitial, or on a site beside an interstitial Mo atom, at the boundary: its highest hop along [1-20] moves 3 atoms at once, by 7.3 Å in all, in a cell only 7.0 Å wide, so its barrier may depend on that width."]}, "run_times": ["search for forms and paths on the learned potential PET-MAD, 36 runs (127 to 147 atoms): 2 to 3,625 s each on 8 vCPUs (AMD EPYC, Intel Xeon).", "search for forms and paths on the learned potential PET-MAD, 3 runs (145 to 147 atoms): 2,002 to 6,166 s each on 16 vCPUs (AMD EPYC, Intel Xeon).", "force constants on the learned potential PET-MAD, from which DFT's optimiser starts, 32 runs (145 to 147 atoms): 38 to 344 s each on 8 vCPUs (AMD EPYC, AMD EPYC 9755, Intel Xeon).", "r²SCAN relaxations of forms, paths and saddles in the DFT code, 41 runs (145 to 147 atoms): 12 to 416 s each on one H100.", "r²SCAN single point, with a search for lower electronic states, in the DFT code, 24 runs (127 to 147 atoms): 33 to 63 s each on one H100.", "PBEsol stresses of the perfect crystal, for its lattice, in the DFT code (1 atoms): 5 s on 16 vCPUs (AMD EPYC).", "PBEsol single point, with a search for lower electronic states, in the DFT code, 13 runs (127 to 147 atoms): 23 to 34 s each on one H100.", "RPBE stresses of the perfect crystal, for its lattice, in the DFT code (1 atoms): 4 s on 16 vCPUs (AMD EPYC).", "RPBE single point, with a search for lower electronic states, in the DFT code, 13 runs (127 to 147 atoms): 16 to 32 s each on one H100.", "r²SCAN single point, with a search for lower electronic states, in the DFT code (146 atoms): 46 s on one H200.", "PBEsol single point, with a search for lower electronic states, in the DFT code (146 atoms): 21 s on one H200.", "RPBE single point, with a search for lower electronic states, in the DFT code (146 atoms): 22 s on one H200.", "r²SCAN relaxations of forms, paths and saddles in the DFT code, 5 runs (127 to 128 atoms): 459 to 1,427 s each on 8 vCPUs (AMD EPYC 9755).", "r²SCAN single point, with a search for lower electronic states, in the DFT code (128 atoms): 265 s on 16 vCPUs (AMD EPYC).", "PBEsol single point, with a search for lower electronic states, in the DFT code (128 atoms): 143 s on 16 vCPUs (AMD EPYC).", "RPBE single point, with a search for lower electronic states, in the DFT code (128 atoms): 108 s on 16 vCPUs (AMD EPYC)."]}